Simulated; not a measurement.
{"fragment": "Mo(NH2)Cl2", "formula": "MoH2NCl2", "face": "β-Mo₂N(001)", "about": "Part of a network of reactions for the thermal atomic layer deposition of Mo2N on itself. The slab was cut from the crystal at rev-vdW-DF2's lattice (a = 4.244, c = 7.987 Å), and is 10.3 Å thick, with its lowest 67% of atoms held and Mo and N outermost. In rev-vdW-DF2 it had the lowest surface energy of 12 endings with the film's own formula, of 8 low-index faces that aren't polar, each in its smallest cell. In rev-vdW-DF2's tests of this slab with Cl, CO and an adatom, a finer k-mesh than the energies' moved an energy of adsorption by up to 0.03 eV (1.3%), a wider cell (where the site was the same) by 0.01 eV (0.4%), and more held layers by 0.01 eV (0.6%), where the percentages are of those energies' mean size. In rev-vdW-DF2 3.5% of the bulk crystal's phonon modes are imaginary, down to 125i cm⁻¹, so it may distort, though this slab didn't. By that functional's static energies this ending would take up more N wherever the film is stable, so a lone fragment here binds to a face that would probably be partly covered. Vibrations are taken on a rigid slab, so by the reduced mass the stretch of a bond to one of its N, other than H's, can be a quarter or more too low. The film is taken to be this form of the crystal, though it may grow in another, or be amorphous.", "method": "Plane-wave PAW DFT. rev-vdW-DF2 made the structures and vibrations, from starts that learned potentials proposed, and r²SCAN+rVV10, optB88-vdW and RPBE are single points on those structures. optB88-vdW is close kin to rev-vdW-DF2, so their agreement shows little, and RPBE has no dispersion, so it binds large fragments too weakly. A star marks what is adsorbed. Each fragment is alone in its cell on a clean face, where a film that grows is crowded and rough. Energies are electronic, with no zero-point energy unless they say so. The slab is Mo72N36, with its lowest 72 atoms held, in a cell of 1.08 nm² by 27.5 Å, with a dipole correction. Its k-mesh is 2×2 shifted for structures and 3×3 shifted for energies, which are extrapolated from a Gaussian smearing of 0.2 eV. Each energy had a search for lower electronic states. rev-vdW-DF2's also tested for a magnet, and the other methods have spin only where it found one. Free molecules and solids were relaxed in rev-vdW-DF2 too, in cells and meshes of their own, and each method has one cutoff for them and the slab. Atoms count as bonded within 1.22 times the sum of their covalent radii plus 0.1 Å, and hollows of different stacking aren't told apart. Wavenumbers are with the slab held still, so by the reduced mass the stretch of a bond to one of its atoms is too low, by up to about half where that atom is much the lighter.", "search": "The learned potential PET-MAD relaxed 112 starts, which were made by docking it at random sites. It then tried 64 changes to the lowest. Another learned potential relaxed 144 more starts. DFT relaxed 5 of the proposed structures.", "known_errors": ["Against 9 binding energies of H, O and small molecules on Ru, Rh and Ir, derived from measurements, the mean absolute error was 0.33 eV (29% of the mean size) in rev-vdW-DF2, 0.49 (43%) in r²SCAN+rVV10, 0.33 (29%) in optB88-vdW and 0.29 (25%) in RPBE. In rev-vdW-DF2, all of them were too strong. RPBE's error is mostly that of NH₃ and two alkanes, which it binds too weakly or not at all. In rev-vdW-DF2, 7 differences between them of over 0.2 eV (0.61 on average) were 25% off, and 100% had the right sign. So rev-vdW-DF2 missed our pass mark (0.2 eV and 25%, with differences under 50% off and 85% right in sign). Trends between faces are barely tested. No measured case had a halogen, a precursor or a large ligand, or was on Mo or a compound.", "In all 26 whole reactions that were checked against tabulated enthalpies (of metal halides, carbonyls and RuO₄), all four methods put the way from the gaseous precursor to the film too far uphill, by a mean 1.6 to 1.9 eV a molecule (47% to 57% of the mean size). Their spread doesn't show this error, and how it's shared among the steps is unknown.", "A random 75 early fragments were searched again, about three times as hard and from another seed. In rev-vdW-DF2 that found a state over 0.1 eV lower (3% of a mean formation energy) in 6 of them, by at most 0.8 eV. The larger ones among them had had about 50 to 65 starts on PET-MAD, where later ones have 112."], "first_starts_that_became_something_else_on_PET-MAD": {"Mo(NH2)Cl* + Cl*": 25}, "formation_energy_eV": {"reaction": "Mo(solid) + 2 HCl(g) + NH3(g) → Mo(NH2)Cl2* + 1.5 H2(g)", "rev-vdW-DF2": -3.84, "r²SCAN+rVV10": -4.19, "optB88-vdW": -4.1, "RPBE": -2.38, "range": "1.81 eV, 50% of their mean size (0.35 eV without RPBE)", "signs": "agree"}, "in_rev-vdW-DF2": {"bonded": "Mo to 4 Mo; Cl to 1 Mo (×2); N to 1 Mo", "bonds_to_the_slab_Å": {"Mo1–Mo(s)": [2.33, 2.81, 2.82, 3.02], "Cl2–Mo(s)": [2.45], "Cl3–Mo(s)": [2.5], "N4–Mo(s)": [2.14]}, "own_bonds_Å": {"Mo1–Cl2": 2.79, "Mo1–Cl3": 2.42, "Mo1–N4": 2.09, "N4–H5": 1.03, "N4–H6": 1.03}, "bader_charge_e": -0.9, "bader_charges_e": {"Mo1": 0.76, "Cl2": -0.61, "Cl3": -0.59, "N4": -1.19, "H5": 0.35, "H6": 0.37}, "work_function_eV": {"clean": 4.15, "with_it": 4.19}, "d_band_centre_of_the_bonded_atoms_when_clean_eV": -0.3, "largest_move_of_a_slab_atom_Å": 0.31, "wavenumbers_cm-1": "87 95 115 120 134 193 197 211 238 298 397 524 636 709 741 1474 3320 3408", "poses_and_their_eV_above_it_on_the_structures_mesh": [["Mo to 4 Mo; Cl to 1 Mo (×2); N to 1 Mo", 0.0], ["Mo to 4 Mo; Cl to 1 Mo; N to 1 Mo", 0.13], ["Mo to 4 Mo; Cl to 1 Mo; N to 1 Mo", 0.18], ["Mo to 4 Mo; Cl to 1 Mo (×2); N to 1 Mo", 0.32]], "structure_Å": "Mo1 0.00 0.00 1.60; Cl2 -1.88 -1.96 2.23; Cl3 -1.72 1.58 2.23; N4 1.31 -1.60 1.92; H5 2.25 -1.39 2.28; H6 0.91 -2.38 2.44; Mo(s) -1.69 -1.74 -0.20; Mo(s) 1.16 1.12 -0.08; Mo(s) -1.75 1.19 -0.24; Mo(s) 1.24 -1.77 -0.21"}, "doubts": ["Some of these results are doubtful; see the notes after them."], "notes_on_the_results": {"doubts": ["In DFT 1 of its 5 starts didn't stay whole, and the lowest of those became Mo(NH2)Cl* + Cl*, so this minimum may be a high and short-lived one, whose energy is no guide to how strongly the face binds it."]}, "run_times": ["a search for a fragment's poses with the learned potential PET-MAD (114 atoms): 891 s on 16 vCPUs (Intel Xeon).", "relaxations with a learned potential, and not DFT (114 atoms): 21 s on one shared H100.", "rev-vdW-DF2 relaxation of a slab, 6 runs (108 to 114 atoms): 56 to 684 s each on 16 vCPUs (AMD EPYC).", "rev-vdW-DF2 single point on a slab, with a search for lower electronic states, 3 runs (108 to 114 atoms): 31 to 1,487 s each on 16 vCPUs (AMD EPYC, Intel Xeon).", "r²SCAN+rVV10 single point on a slab, with a search for lower electronic states, 2 runs (108 to 114 atoms): 227 to 257 s each on 16 vCPUs (AMD EPYC).", "optB88-vdW single point on a slab, with a search for lower electronic states, 2 runs (108 to 114 atoms): 95 s each on 16 vCPUs (AMD EPYC, Intel Xeon).", "RPBE single point on a slab, with a search for lower electronic states, 2 runs (108 to 114 atoms): 72 to 122 s each on 16 vCPUs (AMD EPYC, Intel Xeon).", "rev-vdW-DF2 force constants of an adsorbate by finite differences in the DFT code (114 atoms): 883 s on 16 vCPUs (AMD EPYC)."]}